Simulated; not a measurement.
{"material": "ScRe₂ on SiGe(110)", "family": "metallic compounds on silicon and germanium", "design": {"semiconductor": "SiGe", "face": "(110)", "contact": "ScRe2"}, "name": "ScRe₂ on SiGe(110)", "semiconductor": "SiGe", "semiconductor_face": "(110)", "contact": "ScRe2", "contact_structure": "relaxed from COD 1522214", "contact_space_group": "P6_3/mmc", "spin": "none, so any magnetic order is left out", "terminating_element": null, "segregated_element": null, "method": "Periodic cells of alternating semiconductor and contact, each with two interfaces and its own orientation of the contact, which takes the strain. The learned potential PET-MAD chose each cell's endings and arrangement. Our DFT code then relaxed all but the semiconductor's middle in r²SCAN (PAW, 480 eV). A barrier joins r²SCAN's Fermi level to the bulk's HSE06 band edges through the electrostatic potential in that middle, with spin–orbit coupling in the valence edge. It and the interface energy are means of the cell's two interfaces. The interface energy is against the bulk semiconductor and the strained contact, whose strain energy is the learned potential's, at the chemical potentials given, which are in the middle of any range that is left free, and against the pure element for any added atoms. That with no reservoir has each cell at the potentials that favour it least, of those that the two crystals allow. A relaxation has settled once its forces are under 0.12 eV/Å and the next step promises under 0.03 eV, or once they are under 0.35 eV/Å and two steps have gained under 0.03 eV.", "check_against_measurements": {"summary": "This method failed its comparison with measurements on such contacts. Against published barriers of 12 compound contacts on Si and Ge, half of them sputtered nitrides and most with one reading, it was 0.30 eV off (root mean square). The difference between two contacts was 0.36 eV off, which is worse than the 0.26 eV of predicting none, and had the right sign in only 7 of 18 pairs that differ by 0.2 eV or more. Three of the nitrides, including the worst miss, had an amorphous layer at the interface, which the calculation lacks, but it fails without them too. SiGe and interface energies are unchecked. So these values are this method's, and aren't known to be a real contact's.", "properties": {}}, "notes": ["every interface is clean and at 0 K; the search lets the outer 3 to 4 Å of each crystal mix, which for a reactive metal can take up most or all of the contact, as that may be only 11 Å thick", "the search is short and can miss the lowest arrangement, and the barriers have no image lowering or band bending", "the k-mesh is shifted to leave out the zone's centre, so states at a band's very edge aren't sampled; a negative barrier means that the Fermi level lies in the band, and its size is rough", "VASP supplied the band edges' small steps from the k-mesh to the true extrema, and the spin–orbit shift", "SiGe is an ordered crystal, which stands for the alloy with equal parts"], "caution": "Some of these results are doubtful; see the notes after them.", "electron_barrier_eV": 0.55, "hole_barrier_eV": 0.48, "hse06_band_gap_eV": 1.03, "interface_energy_J_per_m2": 0.31, "interface_energy_with_no_reservoir_J_per_m2": 0.6, "values_are": "means over the cells", "cells_without_a_result": 0, "barrier_standard_error_eV": 0.14, "barrier_standard_error_is": "from the 0.14 eV by which such a contact's cells usually scatter", "chemical_potentials_against_the_elements_eV": {"Si": 0.01, "Ge": 0.01, "Sc": -0.6, "Re": -0.29}, "cells": [{"contact_face": "(10-11)", "contact_strains_percent": [5.3, 1.0], "area_angstrom2": 108.7, "formula": "Ge65Re49Sc31Si66", "electron_barrier_eV": 0.55, "hole_barrier_eV": 0.48, "interface_energy_J_per_m2": 0.31, "rough_electron_barriers_at_the_semiconductors_upper_and_lower_faces_from_the_field_in_its_middle_eV": [0.63, 0.48], "k_mesh": [6, 2, 1], "largest_force_eV_per_angstrom": 0.117, "relaxation_settled": true, "thickest_mixed_layer_angstrom": 2.4, "contact_atoms": 80, "contact_atoms_over_3.6_angstrom_from_the_semiconductors": 46, "structure_from_the_learned_potential": {"lattice_angstrom": [[0.0, 5.545, 0.0], [-19.603, 0.0, 0.0], [5.962, -1.865, 37.997]], "species": ["Re", "Re", "Re", "Re", "Re", "Re", "Sc", "Sc", "Sc", "Sc", "Re", "Re", "Re", "Re", "Re", "Re", "Sc", "Sc", "Sc", "Sc", "Si", "Si", "Ge", "Si", "Si", "Si", "Ge", "Ge", "Ge", "Si", "Sc", "Ge", "Ge", "Si", "Si", "Si", "Ge", "Ge", "Ge", "Ge", "Si", "Si", "Si", "Ge", "Si", "Ge", "Si", "Ge", "Si", "Si", "Ge", "Ge", "Si", "Si", "Si", "Si", "Si", "Ge", "Ge", "Ge", "Ge", "Ge", "Si", "Si", "Si", "Si", "Si", "Ge", "Ge", "Ge", "Ge", "Ge", "Si", "Si", "Si", "Si", "Si", "Ge", "Ge", "Ge", "Ge", "Ge", "Si", "Si", "Si", "Si", "Si", "Ge", "Ge", "Ge", "Ge", "Ge", "Si", "Si", "Si", "Si", "Si", "Ge", "Ge", "Ge", "Ge", "Ge", "Si", "Si", "Si", "Si", "Si", "Ge", "Ge", "Ge", "Ge", "Ge", "Si", "Si", "Si", "Si", "Si", "Ge", "Ge", "Ge", "Ge", "Ge", "Si", "Ge", "Ge", "Si", "Ge", "Si", "Si", "Ge", "Si", "Ge", "Ge", "Si", "Ge", "Si", "Ge", "Ge", "Ge", "Si", "Sc", "Si", "Sc", "Si", "Ge", "Ge", "Ge", "Si", "Si", "Re", "Ge", "Si", "Ge", "Si", "Sc", "Sc", "Si", "Sc", "Sc", "Re", "Re", "Re", "Re", "Re", "Re", "Re", "Re", "Re", "Re", "Sc", "Sc", "Re", "Sc", "Re", "Sc", "Re", "Re", "Re", "Re", "Sc", "Sc", "Sc", "Sc", "Re", "Re", "Re", "Re", "Re", "Re", "Re", "Re", "Re", "Re", "Sc", "Sc", "Sc", "Sc", "Re", "Re", "Re", "Re", "Re", "Re", "Sc", "Sc", "Sc", "Sc", "Re", "Re", "Re", "Re"], "cartesian_positions_angstrom": [[-6.496, 1.037, -15.83], [-16.321, 3.812, -15.872], [-8.87, 5.17, -15.583], [-8.862, 2.502, -15.574], [-18.655, 5.257, -15.529], [-18.656, 2.338, -15.521], [-1.752, 1.042, -15.011], [-11.612, 3.785, -14.995], [-6.274, 3.787, -14.348], [-16.141, 1.039, -14.359], [-13.011, 1.089, -14.16], [-3.289, 3.79, -14.13], [-10.449, 1.114, -13.912], [-0.624, 3.785, -13.862], [-7.657, 1.064, -13.619], [-17.542, 3.789, -13.621], [-14.468, 3.874, -13.542], [-4.671, 1.048, -13.374], [-9.182, 4.026, -13.012], [-18.983, 1.04, -12.719], [-2.085, 5.34, -12.639], [-2.064, 2.198, -12.463], [-11.867, 4.958, -12.47], [-14.401, 1.4, -12.159], [-16.568, 2.381, -11.892], [-9.256, 1.651, -11.853], [-16.396, 5.141, -11.862], [-4.426, 3.99, -11.762], [-6.845, 4.948, -11.833], [-6.883, 2.478, -11.814], [-11.837, 2.336, -11.688], [-19.232, 3.821, -11.527], [-1.938, 1.534, -10.055], [-3.922, 0.091, -9.986], [-11.787, 5.238, -9.966], [-19.542, 0.113, -9.909], [-13.727, 1.146, -9.762], [-17.559, 1.573, -9.756], [-5.911, 1.536, -9.732], [-9.812, 1.046, -9.62], [-7.69, 5.461, -9.631], [-15.79, 5.512, -9.59], [-1.951, 2.878, -7.992], [-3.887, 4.299, -7.924], [-13.743, 2.661, -7.872], [-0.016, 4.308, -7.88], [-9.79, 2.667, -7.846], [-11.777, 4.023, -7.873], [-5.779, 2.831, -7.772], [-17.725, 2.858, -7.78], [-7.807, 4.038, -7.761], [-15.693, 4.06, -7.745], [-11.763, -0.056, -5.92], [-7.83, -0.009, -5.879], [-3.87, 0.028, -5.891], [-0.044, 0.048, -5.87], [-15.691, 0.002, -5.865], [-13.712, 1.349, -5.872], [-9.808, 1.347, -5.86], [-5.842, 1.371, -5.872], [-1.96, 1.488, -5.956], [-17.669, 1.388, -5.88], [-9.802, 2.772, -3.921], [-5.881, 2.772, -3.921], [-1.96, 2.772, -3.921], [-17.643, 2.772, -3.921], [-13.722, 2.772, -3.921], [-11.762, 4.158, -3.921], [-7.841, 4.158, -3.921], [-3.921, 4.158, -3.921], [0.0, 4.158, -3.921], [-15.682, 4.158, -3.921], [-7.841, 0.0, -1.96], [-3.921, 0.0, -1.96], [0.0, 0.0, -1.96], [-15.682, 0.0, -1.96], [-11.762, 0.0, -1.96], [-9.802, 1.386, -1.96], [-5.881, 1.386, -1.96], [-1.96, 1.386, -1.96], [-17.643, 1.386, -1.96], [-13.722, 1.386, -1.96], [-5.881, 2.772, 0.0], [-1.96, 2.772, 0.0], [-17.643, 2.772, 0.0], [-13.722, 2.772, 0.0], [-9.802, 2.772, 0.0], [-7.841, 4.158, 0.0], [-3.921, 4.158, 0.0], [0.0, 4.158, 0.0], [-15.682, 4.158, 0.0], [-11.762, 4.158, 0.0], [-3.921, 0.0, 1.96], [0.0, 0.0, 1.96], [-15.682, 0.0, 1.96], [-11.762, 0.0, 1.96], [-7.841, 0.0, 1.96], [-5.881, 1.386, 1.96], [-1.96, 1.386, 1.96], [-17.643, 1.386, 1.96], [-13.722, 1.386, 1.96], [-9.802, 1.386, 1.96], [-1.96, 2.772, 3.921], [-17.643, 2.772, 3.921], [-13.722, 2.772, 3.921], [-9.802, 2.772, 3.921], [-5.881, 2.772, 3.921], [-3.921, 4.158, 3.921], [0.0, 4.158, 3.921], [-15.682, 4.158, 3.921], [-11.762, 4.158, 3.921], [-7.841, 4.158, 3.921], [-0.031, 0.01, 5.857], [-15.654, 0.055, 5.815], [-11.76, 0.02, 5.867], [-7.847, -0.036, 5.944], [-3.934, -0.046, 5.947], [-1.982, 1.376, 5.888], [-17.655, 1.355, 5.799], [-13.705, 1.42, 5.888], [-9.786, 1.388, 5.93], [-5.897, 1.37, 5.931], [-17.669, 2.895, 7.59], [-11.782, 4.127, 7.778], [-3.91, 4.048, 7.912], [-1.857, 2.749, 7.872], [-15.676, 4.222, 7.724], [-13.77, 2.792, 7.864], [-9.809, 2.801, 7.914], [-7.871, 4.276, 8.025], [-5.937, 2.722, 7.962], [0.019, 4.318, 7.871], [-17.414, 1.654, 9.554], [-11.804, 5.501, 9.702], [-1.816, 1.249, 9.823], [-3.854, 5.481, 9.849], [-13.753, 1.33, 9.794], [-10.131, 1.627, 10.037], [-5.741, 1.424, 10.06], [-15.723, 5.469, 9.782], [-19.622, 3.559, 10.446], [-19.172, 0.882, 10.994], [-7.58, 3.311, 10.544], [-8.092, 0.5, 10.74], [-16.846, 3.599, 11.044], [-12.29, 4.617, 11.821], [-3.673, 4.528, 12.075], [-2.256, 2.287, 12.04], [-13.668, 2.028, 12.132], [-18.116, 5.018, 12.725], [-6.398, 4.669, 12.587], [-10.731, 1.96, 12.514], [-0.946, 4.687, 12.817], [-16.455, 1.8, 12.744], [-15.015, 4.687, 12.813], [-5.072, 1.997, 12.857], [-8.316, 1.856, 12.839], [-19.355, 2.071, 13.551], [-9.474, 4.708, 13.288], [-2.594, 0.665, 13.962], [-12.332, 0.578, 13.867], [-12.268, 3.318, 13.926], [-2.554, 3.33, 14.278], [-14.618, 1.915, 14.408], [-4.723, 4.771, 14.489], [-7.076, 0.656, 14.638], [-7.105, 3.194, 14.635], [-16.916, 3.383, 14.762], [-16.941, 0.396, 14.75], [-19.61, 4.772, 15.368], [-9.824, 1.92, 15.177], [-11.281, 4.699, 15.778], [-14.329, 4.688, 15.862], [-1.488, 1.973, 16.017], [-4.577, 1.964, 15.947], [-8.636, 4.703, 16.174], [-18.393, 1.975, 16.329], [-5.989, 4.718, 16.673], [-15.726, 1.927, 16.702], [-12.691, 1.926, 16.646], [-2.927, 4.744, 16.773], [-7.493, 1.943, 17.34], [-17.233, 4.711, 17.433], [-10.182, 3.275, 17.896], [-0.375, 0.546, 18.008], [-10.176, 0.592, 17.89], [-0.369, 3.381, 18.022], [-2.69, 1.949, 18.269], [-12.404, 4.705, 18.137], [-5.017, 0.534, 18.596], [-14.719, 3.292, 18.588], [-5.007, 3.366, 18.592], [-14.725, 0.564, 18.583], [-7.73, 4.717, 19.112], [-17.483, 1.947, 19.188], [-2.461, 4.73, 19.831], [-12.24, 1.939, 19.786], [-9.202, 1.941, 19.806], [-18.979, 4.724, 19.864], [-6.633, 1.953, 20.218], [-16.37, 4.702, 20.265], [-3.936, 1.955, 20.577], [-13.682, 4.706, 20.544], [-10.626, 4.713, 20.569], [-0.812, 1.955, 20.62], [-5.421, 4.726, 21.298], [-15.16, 1.934, 21.333], [-8.111, 0.496, 21.872], [-17.884, 3.278, 21.93], [-8.11, 3.416, 21.866], [-17.885, 0.595, 21.936]]}, "structure_relaxed_in_r2scan": {"lattice_angstrom": [[0.0, 5.545, 0.0], [-19.603, 0.0, 0.0], [6.14, -1.813, 37.934]], "species": ["Re", "Re", "Re", "Re", "Re", "Re", "Sc", "Sc", "Sc", "Sc", "Re", "Re", "Re", "Re", "Re", "Re", "Sc", "Sc", "Sc", "Sc", "Si", "Si", "Ge", "Si", "Si", "Si", "Ge", "Ge", "Ge", "Si", "Sc", "Ge", "Ge", "Si", "Si", "Si", "Ge", "Ge", "Ge", "Ge", "Si", "Si", "Si", "Ge", "Si", "Ge", "Si", "Ge", "Si", "Si", "Ge", "Ge", "Si", "Si", "Si", "Si", "Si", "Ge", "Ge", "Ge", "Ge", "Ge", "Si", "Si", "Si", "Si", "Si", "Ge", "Ge", "Ge", "Ge", "Ge", "Si", "Si", "Si", "Si", "Si", "Ge", "Ge", "Ge", "Ge", "Ge", "Si", "Si", "Si", "Si", "Si", "Ge", "Ge", "Ge", "Ge", "Ge", "Si", "Si", "Si", "Si", "Si", "Ge", "Ge", "Ge", "Ge", "Ge", "Si", "Si", "Si", "Si", "Si", "Ge", "Ge", "Ge", "Ge", "Ge", "Si", "Si", "Si", "Si", "Si", "Ge", "Ge", "Ge", "Ge", "Ge", "Si", "Ge", "Ge", "Si", "Ge", "Si", "Si", "Ge", "Si", "Ge", "Ge", "Si", "Ge", "Si", "Ge", "Ge", "Ge", "Si", "Sc", "Si", "Sc", "Si", "Ge", "Ge", "Ge", "Si", "Si", "Re", "Ge", "Si", "Ge", "Si", "Sc", "Sc", "Si", "Sc", "Sc", "Re", "Re", "Re", "Re", "Re", "Re", "Re", "Re", "Re", "Re", "Sc", "Sc", "Re", "Sc", "Re", "Sc", "Re", "Re", "Re", "Re", "Sc", "Sc", "Sc", "Sc", "Re", "Re", "Re", "Re", "Re", "Re", "Re", "Re", "Re", "Re", "Sc", "Sc", "Sc", "Sc", "Re", "Re", "Re", "Re", "Re", "Re", "Sc", "Sc", "Sc", "Sc", "Re", "Re", "Re", "Re"], "cartesian_positions_angstrom": [[-6.602, 1.018, -15.825], [-16.453, 3.792, -15.833], [-8.962, 5.151, -15.573], [-8.873, 2.454, -15.524], [-18.703, 5.217, -15.527], [-18.732, 2.341, -15.503], [-1.829, 1.064, -15.032], [-11.674, 3.741, -14.987], [-6.345, 3.773, -14.351], [-16.264, 0.999, -14.371], [-13.116, 1.021, -14.208], [-3.347, 3.787, -14.168], [-10.436, 1.055, -13.918], [-0.689, 3.778, -13.853], [-7.654, 1.028, -13.581], [-17.643, 3.743, -13.53], [-14.541, 3.817, -13.578], [-4.687, 1.075, -13.484], [-9.211, 4.009, -13.047], [-19.064, 0.959, -12.795], [-2.16, 5.349, -12.647], [-2.124, 2.187, -12.443], [-11.914, 4.922, -12.466], [-14.464, 1.31, -12.195], [-16.593, 2.341, -11.822], [-9.27, 1.664, -11.851], [-16.381, 5.101, -11.839], [-4.46, 4.002, -11.817], [-6.907, 4.928, -11.793], [-6.928, 2.474, -11.756], [-11.891, 2.264, -11.735], [-19.303, 3.743, -11.483], [-1.95, 1.526, -10.031], [-3.919, 0.062, -9.945], [-11.825, 5.272, -9.965], [-19.552, 0.103, -9.884], [-13.752, 1.219, -9.769], [-17.581, 1.55, -9.71], [-5.901, 1.545, -9.716], [-9.825, 1.055, -9.636], [-7.681, 5.486, -9.588], [-15.783, 5.519, -9.574], [-1.96, 2.861, -7.957], [-3.89, 4.289, -7.891], [-13.753, 2.684, -7.846], [-0.038, 4.3, -7.863], [-9.798, 2.674, -7.853], [-11.785, 4.036, -7.88], [-5.778, 2.829, -7.745], [-17.732, 2.868, -7.754], [-7.81, 4.037, -7.751], [-15.699, 4.07, -7.734], [-11.764, -0.05, -5.92], [-7.837, -0.007, -5.874], [-3.873, 0.029, -5.875], [-0.039, 0.042, -5.862], [-15.692, 0.006, -5.861], [-13.715, 1.347, -5.867], [-9.814, 1.352, -5.865], [-5.847, 1.365, -5.86], [-1.959, 1.474, -5.939], [-17.672, 1.389, -5.873], [-9.802, 2.772, -3.921], [-5.881, 2.772, -3.921], [-1.96, 2.772, -3.921], [-17.643, 2.772, -3.921], [-13.722, 2.772, -3.921], [-11.762, 4.158, -3.921], [-7.841, 4.158, -3.921], [-3.921, 4.158, -3.921], [0.0, 4.158, -3.921], [-15.682, 4.158, -3.921], [-7.841, 0.0, -1.96], [-3.921, 0.0, -1.96], [0.0, 0.0, -1.96], [-15.682, 0.0, -1.96], [-11.762, 0.0, -1.96], [-9.802, 1.386, -1.96], [-5.881, 1.386, -1.96], [-1.96, 1.386, -1.96], [-17.643, 1.386, -1.96], [-13.722, 1.386, -1.96], [-5.881, 2.772, 0.0], [-1.96, 2.772, 0.0], [-17.643, 2.772, 0.0], [-13.722, 2.772, 0.0], [-9.802, 2.772, 0.0], [-7.841, 4.158, 0.0], [-3.921, 4.158, 0.0], [0.0, 4.158, 0.0], [-15.682, 4.158, 0.0], [-11.762, 4.158, 0.0], [-3.921, 0.0, 1.96], [0.0, 0.0, 1.96], [-15.682, 0.0, 1.96], [-11.762, 0.0, 1.96], [-7.841, 0.0, 1.96], [-5.881, 1.386, 1.96], [-1.96, 1.386, 1.96], [-17.643, 1.386, 1.96], [-13.722, 1.386, 1.96], [-9.802, 1.386, 1.96], [-1.96, 2.772, 3.921], [-17.643, 2.772, 3.921], [-13.722, 2.772, 3.921], [-9.802, 2.772, 3.921], [-5.881, 2.772, 3.921], [-3.921, 4.158, 3.921], [0.0, 4.158, 3.921], [-15.682, 4.158, 3.921], [-11.762, 4.158, 3.921], [-7.841, 4.158, 3.921], [-0.013, 0.009, 5.854], [-15.658, 0.049, 5.81], [-11.765, 0.027, 5.848], [-7.845, -0.028, 5.935], [-3.923, -0.035, 5.933], [-1.968, 1.378, 5.887], [-17.65, 1.363, 5.803], [-13.712, 1.412, 5.871], [-9.792, 1.392, 5.926], [-5.892, 1.372, 5.928], [-17.675, 2.873, 7.617], [-11.784, 4.146, 7.751], [-3.908, 4.061, 7.898], [-1.857, 2.77, 7.846], [-15.685, 4.215, 7.721], [-13.763, 2.8, 7.826], [-9.815, 2.822, 7.891], [-7.868, 4.286, 8.005], [-5.926, 2.724, 7.941], [0.022, 4.343, 7.881], [-17.394, 1.609, 9.575], [-11.792, 5.54, 9.653], [-1.813, 1.29, 9.815], [-3.834, 5.495, 9.833], [-13.746, 1.372, 9.784], [-10.106, 1.639, 10.018], [-5.714, 1.475, 10.07], [-15.683, 5.452, 9.778], [-19.545, 3.491, 10.429], [-19.176, 0.812, 10.998], [-7.566, 3.349, 10.524], [-8.059, 0.553, 10.786], [-16.838, 3.592, 11.046], [-12.279, 4.602, 11.769], [-3.678, 4.64, 12.103], [-2.241, 2.282, 12.027], [-13.55, 2.094, 12.102], [-18.041, 4.986, 12.831], [-6.465, 4.681, 12.619], [-10.732, 2.013, 12.491], [-0.947, 4.66, 12.72], [-16.457, 1.844, 12.745], [-14.971, 4.738, 12.846], [-5.028, 2.056, 12.883], [-8.301, 1.888, 12.867], [-19.367, 2.05, 13.541], [-9.516, 4.746, 13.324], [-2.577, 0.676, 13.897], [-12.36, 0.604, 13.754], [-12.26, 3.402, 13.95], [-2.578, 3.37, 14.237], [-14.558, 1.972, 14.332], [-4.765, 4.764, 14.489], [-7.119, 0.644, 14.659], [-7.168, 3.263, 14.651], [-16.917, 3.414, 14.726], [-16.948, 0.5, 14.762], [-19.686, 4.79, 15.353], [-9.886, 1.974, 15.221], [-11.327, 4.761, 15.77], [-14.351, 4.73, 15.853], [-1.536, 1.973, 15.93], [-4.619, 1.993, 15.933], [-8.67, 4.742, 16.217], [-18.438, 1.996, 16.324], [-5.988, 4.747, 16.676], [-15.715, 1.972, 16.67], [-12.677, 1.974, 16.601], [-2.904, 4.773, 16.734], [-7.475, 1.983, 17.322], [-17.204, 4.744, 17.379], [-10.176, 3.322, 17.892], [-0.391, 0.584, 17.924], [-10.202, 0.621, 17.831], [-0.358, 3.411, 17.971], [-2.675, 1.989, 18.236], [-12.438, 4.746, 18.153], [-4.962, 0.557, 18.57], [-14.694, 3.338, 18.525], [-4.936, 3.389, 18.543], [-14.706, 0.616, 18.528], [-7.722, 4.746, 19.13], [-17.456, 1.988, 19.162], [-2.421, 4.738, 19.81], [-12.221, 1.97, 19.751], [-9.151, 1.973, 19.752], [-18.918, 4.763, 19.772], [-6.503, 1.976, 20.17], [-16.251, 4.759, 20.178], [-3.838, 1.958, 20.543], [-13.583, 4.75, 20.527], [-10.534, 4.74, 20.516], [-0.703, 1.98, 20.544], [-5.29, 4.734, 21.188], [-15.029, 1.994, 21.214], [-8.061, 0.576, 21.804], [-17.789, 3.343, 21.843], [-7.988, 3.404, 21.834], [-17.786, 0.617, 21.818]]}}], "notes_on_the_results": {"notes": ["in its cell the two crystals have mixed, so the interface isn't abrupt: the barrier there is that of the mixed layer found, and not of the contact's own crystal and face, and the interface energy includes the heat of that reaction, as far as this thin cell and short search let it go", "the search could add or remove atoms at the chemical potentials given, as if from a reservoir, and the interface energy includes what that gained; had the two crystals been their only source, with pure elements left over, the same cells would give 0.60 J/m², or less if those elements reacted in turn"]}, "run_times": ["structure search with the learned potential PET-MAD (211 atoms): 1,587 s on 16 vCPUs (AMD EPYC).", "r²SCAN relaxation in our DFT code (211 atoms): 585 s on 60 vCPUs (Intel Xeon).", "r²SCAN single point in our DFT code (211 atoms): 1,420 s on 60 vCPUs (Intel Xeon)."]}